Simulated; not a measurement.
{"what": "The least recoil energy that knocks H₂O off a surface, as in sputtering and in the ion step of plasma atomic layer etching", "surface": "GaN(0001), with OH on three in four of the top Ga atoms and H₂O on the rest", "kick": "It's given to the group H₂O, led by its O, along the outward normal. All its atoms get the same velocity, whereas a real collision usually hits one. Of a recoil of the O alone, only 89% would be the motion of the group as a whole, so its threshold could be quite different.", "series": "Other records change the material, its ending, the modifier, its coverage, the kicked atoms or the angle.", "method": "Born–Oppenheimer molecular dynamics in plane-wave PAW DFT, with r²SCAN in VASP, a cutoff of 400 eV and no dipole correction. It has Γ alone, Gaussian smearing of 0.08 eV, whose free energy it follows, and the PAW files Ga_d, H, N and O.", "search": "The kicked atoms are given one common velocity, and the rest start still, at 0 K. Velocity Verlet moves them on VASP's forces, with no thermostat and a time step that keeps each move under about 0.1 Å. As bonds stretch, the electrons are solved again from spin-polarised starts, and a lower state is taken. A trial near the threshold then goes back to about where that state became the lower. The energy that it still gains is added to the outward motion of the kicked atoms and their ligands. A trial ends once the leading atom has turned back, or has come clear, with whatever it carries, by 2.5 Å more than the covalent radii's sum and at least 4 Å, or by 0.8 Å less once it's over the whole slab and pulled by under 0.2 eV/Å. One that does neither in 1.6 ps or 700 steps, or that nears the slab's next image, counts as not leaving. One that is clear counts as leaving if it has energy to spare. That is its kinetic energy along the normal, less the binding that remains and the numerical drift of the total energy, of which a hot molecule, or one with atoms that weren't kicked, is charged only its rise's share. The binding comes from the slab and the fragment calculated apart, each neutral and as it stands. Kicks are tried until one that takes it off and one that doesn't lie within 6%. That assumes that a stronger kick never does less, which can fail where the atom runs into others or can take them with it. Where that seemed likely, a weaker kick was tried too.", "limits": "This is one site and one direction, and counts only the first flight. What leaves is taken to be neutral, and the electrons stay in their lowest state that was found. Their total spin is free to change, which a real flight may be too quick for, and would then cost more. There are no vibrations, which would spread the threshold, and no spin–orbit coupling, which would lower it for a heavy open-shell atom. It isn't the ion energy at which sputtering begins, since an ion passes on only part of its energy, and that has to be turned outwards.", "check_against_measurements": "Three thresholds in r²SCAN were checked against electron-beam damage. A threshold's largest part is the energy to free an atom, which was checked by 24 elements' cohesive energies, without zero-point or spin–orbit terms. In r²SCAN those are a mean of 0.36 eV (6%) off, and the differences between elements 0.51 eV (25%), of which 94% have the right sign. The three thresholds meet the marks that were set beforehand, and those differences miss theirs, of 20%. Neither check has a surface of this sort, so it's unchecked.", "slab": "Ga₄₈H₂₄N₄₈O₁₂, over 105 Å². The slab was cut from the bulk crystal, with 4 bilayers, and H on three in four of the back's N atoms, which fills its bands. The lowest 2 bilayers and those H are held. The top's arrangement is the lowest in DFT of several that annealing with the learned potential PET-MAD-S proposed. The slab is undoped, so the field of the crystal's spontaneous polarisation isn't screened by carriers. A search found a rearranged form of the unmodified surface that r²SCAN+rVV10 puts 0.26 eV a cell lower, which wasn't used. Its lattice is r²SCAN+rVV10's, from our DFT code. Its free atoms were relaxed in r²SCAN in VASP, to a largest force of 0.02 eV/Å.", "threshold_in_r²SCAN": {"eV": 2.49, "between_eV": [2.44, 2.574], "found": "where the spare energy vanishes, by interpolation", "the_O_leaves_just_above_it_as": "H₂O", "ratio_to_the_frozen_removal_energy": 0.94}, "the_kicked_atoms": {"about": "In r²SCAN, before the kick. Bonds are judged by distance, up to 1.25 times the covalent radii's sum, but none is counted between a compound's cations, and only one for an H on a non-metal. Bader's charges scatter by about 0.1 e between like atoms.", "kicked_mass_Da": 18.0, "depth_of_the_O_under_the_highest_atom_Å": 0.52, "bonds_to_the_rest_Å": {"O–Ga": [1.95]}, "bonds_within_the_group_Å": {"O–H": [0.99, 1.03]}, "Bader_charges_e": {"the_kicked_O": -1.37, "the_whole_group": 0.06, "mean_of_the_atoms_that_hold_it": {"Ga": 1.67}}, "the_slab's_gap_on_these_k_points_eV": 2.68}, "frozen_removal_energy": {"about": "The energy to take the kicked atoms far away with every atom frozen, theirs and the slab's, as single points on the r²SCAN structure. The slab and the free atoms are each neutral, and each the lowest that a few starting spins led to. The other methods start from r²SCAN's electronic states, and only rVV10 has long-range dispersion. Nothing relaxes, so it's more than a desorption energy.", "eV": {"r²SCAN": 2.66, "r²SCAN+rVV10": 2.83, "PBEsol": 2.62, "RPBE": 1.8, "HSE06": 2.5}, "the_methods": "agree that it costs energy", "spread_eV": 1.03, "spread_%_of_r²SCAN's": 38.9, "moments_in_r²SCAN_μB": {"free H₂O": 0, "the slab that is left": 0.0}}, "trials_in_r²SCAN": [{"kick_eV": 2.44, "outcome": "H₂O comes clear, but would fall back", "after_fs": 102, "steps_calculated": 68, "highest_rise_of_the_group's_centre_Å": 2.9, "binding_that_remains_eV": 0.21, "spare_eV": -0.04, "drift_of_the_total_energy_%_of_the_kick": 7.3}, {"kick_eV": 2.574, "outcome": "H₂O leaves", "after_fs": 87, "steps_calculated": 58, "highest_rise_of_the_group's_centre_Å": 2.77, "binding_that_remains_eV": 0.25, "spare_eV": 0.07, "drift_of_the_total_energy_%_of_the_kick": 6.5}, {"kick_eV": 4.025, "outcome": "H₂O leaves", "after_fs": 58, "steps_calculated": 39, "highest_rise_of_the_group's_centre_Å": 2.95, "binding_that_remains_eV": 0.23, "spare_eV": 1.51, "drift_of_the_total_energy_%_of_the_kick": 4.4}], "the_slowest_flight_that_left": {"about": "In r²SCAN, after the kick of 2.574 eV. The rise, the kinetic energy and the pull are along the normal, for the centre of mass of the kicked atoms with any ligands that hung on them, less any that have broken away. Their moment is that within the PAW spheres, which hold only part of it.", "columns": ["fs", "rise_Å", "kinetic_energy_eV", "the_cell's_potential_energy_eV", "pull_back_eV_per_Å", "moment_μB"], "rows": [[10.3, 0.51, 1.88, 0.67, 1.74, 0.0], [23.8, 1.04, 1.16, 1.35, 0.91, 0.0], [38.8, 1.53, 0.86, 1.73, 0.43, 0.0], [56.8, 2.04, 0.65, 1.91, 0.37, 0.0], [76.3, 2.52, 0.52, 1.98, 0.25, 0.0]], "hardest_pull_eV_per_Å": 1.83, "at_a_rise_of_Å": 0.44, "as_H₂O_comes_clear": {"angle_from_the_normal_deg": 3, "kinetic_energy_of_its_sideways_motion_eV": 0.0, "kinetic_energy_of_its_rotation_and_vibration_eV": 0.03, "kinetic_energy_of_the_slab_eV": 0.23, "largest_move_of_an_atom_of_the_slab_Å": 0.33}}, "tests_of_the_method": {"The frozen removal energy in r²SCAN on a shifted 2×2 mesh": {"eV": 2.66, "difference_eV": 0.0, "difference_%": 0.0}, "The frozen removal energy in r²SCAN with harder or semicore PAW files at 600 eV": {"eV": 2.63, "difference_eV": -0.03, "difference_%": -1.2}}, "structure": {"about": "In Å, with atoms counted from 0.", "cell": [[11.006, 0.0, 0.0], [-5.503, 9.531, 0.0], [0.0, 0.0, 25.7]], "symbols": ["N", "N", "N", "N", "N", "N", "N", "N", "N", "N", "N", "N", "Ga", "Ga", "Ga", "Ga", "Ga", "Ga", "Ga", "Ga", "Ga", "Ga", "Ga", "Ga", "N", "N", "N", "N", "N", "N", "N", "N", "N", "N", "N", "N", "Ga", "Ga", "Ga", "Ga", "Ga", "Ga", "Ga", "Ga", "Ga", "Ga", "Ga", "Ga", "N", "N", "N", "N", "N", "N", "N", "N", "N", "N", "N", "N", "Ga", "Ga", "Ga", "Ga", "Ga", "Ga", "Ga", "Ga", "Ga", "Ga", "Ga", "Ga", "N", "N", "N", "N", "N", "N", "N", "N", "N", "N", "N", "N", "Ga", "Ga", "Ga", "Ga", "Ga", "Ga", "Ga", "Ga", "Ga", "Ga", "Ga", "Ga", "H", "H", "H", "H", "H", "H", "H", "H", "H", "O", "H", "H", "O", "H", "O", "H", "O", "H", "O", "H", "O", "H", "H", "O", "H", "O", "H", "H", "O", "H", "O", "H", "O", "H", "O", "H"], "positions": [[-0.917, 4.766, 2.954], [-0.921, 7.942, 3.021], [-3.667, 9.528, 3.02], [1.836, 3.18, 3.021], [1.836, 6.351, 3.021], [4.586, 1.588, 2.954], [4.582, 4.765, 3.021], [4.586, 7.942, 2.954], [7.339, 0.003, 3.021], [7.339, 3.174, 3.02], [-3.667, 6.357, 3.02], [10.085, 1.588, 3.021], [-1.795, 6.286, 3.604], [3.708, 0.068, 3.604], [0.917, 1.588, 3.64], [0.839, 4.766, 3.604], [0.917, 7.942, 3.64], [3.708, 3.109, 3.604], [3.708, 6.422, 3.604], [3.708, 9.463, 3.604], [6.341, 1.589, 3.604], [6.42, 4.765, 3.64], [6.342, 7.943, 3.604], [-1.795, 3.245, 3.604], [-1.834, 6.354, 5.56], [3.668, 0.0, 5.56], [0.917, 1.588, 5.56], [0.917, 4.766, 5.56], [0.917, 7.943, 5.56], [3.668, 3.177, 5.56], [3.668, 6.354, 5.56], [9.171, 0.0, 5.56], [6.42, 1.588, 5.56], [6.42, 4.766, 5.56], [-4.586, 7.943, 5.56], [-1.834, 3.177, 5.56], [-0.917, 4.766, 6.198], [-0.917, 7.943, 6.198], [1.834, 0.0, 6.198], [1.834, 3.177, 6.198], [1.834, 6.354, 6.198], [4.586, 1.588, 6.198], [4.586, 4.766, 6.198], [4.586, 7.943, 6.198], [7.337, 0.0, 6.198], [7.337, 3.177, 6.198], [-3.668, 6.354, 6.198], [-0.917, 1.588, 6.198], [-0.916, 4.773, 8.153], [-0.912, 7.943, 8.156], [-3.667, 9.529, 8.143], [1.836, 3.174, 8.155], [1.83, 6.357, 8.153], [4.589, 1.591, 8.163], [4.587, 4.769, 8.153], [4.586, 7.953, 8.148], [1.826, 9.528, 8.16], [7.335, 3.167, 8.155], [7.339, 6.345, 8.145], [-0.913, 1.6, 8.144], [-1.836, 6.358, 8.818], [-1.835, 9.529, 8.807], [0.917, 1.58, 8.797], [0.914, 4.766, 8.802], [0.915, 7.94, 8.829], [3.672, 3.178, 8.798], [3.666, 6.365, 8.785], [9.169, 0.016, 8.791], [6.419, 1.584, 8.834], [6.427, 4.759, 8.799], [-4.58, 7.936, 8.789], [-1.833, 3.187, 8.808], [-1.847, 6.362, 10.775], [-1.842, 9.531, 10.754], [0.93, 1.568, 10.741], [0.923, 4.755, 10.762], [0.921, 7.924, 10.793], [3.676, 3.197, 10.777], [3.676, 6.388, 10.741], [9.181, 0.044, 10.737], [6.413, 1.571, 10.818], [6.423, 4.74, 10.744], [6.426, 7.92, 10.734], [-1.831, 3.204, 10.754], [-0.917, 4.781, 11.431], [-0.928, 7.948, 11.429], [-3.668, 9.51, 11.406], [1.831, 3.164, 11.329], [1.849, 6.338, 11.423], [4.566, 1.58, 11.423], [4.6, 4.792, 11.316], [4.598, 7.982, 11.303], [1.857, 9.511, 11.43], [7.353, 3.167, 11.429], [7.326, 6.339, 11.417], [-0.9, 1.628, 11.401], [-0.904, 7.942, 2.001], [1.828, 0.011, 2.0], [1.827, 3.166, 2.001], [1.828, 6.365, 2.001], [4.599, 4.765, 2.001], [1.828, 9.52, 2.001], [7.331, 3.188, 2.0], [7.33, 6.343, 2.0], [-0.904, 1.588, 2.001], [-0.744, 5.106, 13.242], [7.446, 5.437, 13.583], [-1.08, 4.371, 13.772], [-0.993, 8.171, 13.259], [-0.969, 7.298, 13.686], [-3.97, 9.368, 13.238], [-3.343, 8.727, 13.613], [1.91, 2.838, 13.253], [1.087, 2.34, 13.509], [2.187, 6.101, 13.232], [1.435, 5.648, 13.648], [4.229, 1.648, 13.252], [4.28, 0.747, 13.62], [2.759, 2.291, 13.43], [4.608, 5.084, 13.237], [3.733, 5.543, 13.461], [4.655, 8.252, 13.228], [5.519, 8.762, 13.426], [3.818, 8.764, 13.459], [2.236, 9.371, 13.242], [1.562, 8.856, 13.71], [7.592, 3.264, 13.261], [6.885, 2.823, 13.753], [6.981, 6.226, 13.247], [5.437, 5.643, 13.432], [-0.651, 1.843, 13.219], [9.507, 2.084, 13.629]], "held_atoms": [0, 1, 2, 3, 4, 5, 6, 7, 8, 9, 10, 11, 12, 13, 14, 15, 16, 17, 18, 19, 20, 21, 22, 23, 24, 25, 26, 27, 28, 29, 30, 31, 32, 33, 34, 35, 36, 37, 38, 39, 40, 41, 42, 43, 44, 45, 46, 47, 96, 97, 98, 99, 100, 101, 102, 103, 104], "kicked_atoms": [112, 113, 118], "direction_of_the_kick": [0, 0, 1], "moves_of_over_0.2_Å_by_the_end_of_the_trial_at_2.574_eV": {"H 107": [0.28, -0.1, -0.02], "O 112": [-0.08, 0.08, 2.84], "H 113": [0.17, -0.05, 2.13], "O 116": [0.3, -0.03, 0.04], "H 117": [0.2, -0.05, 0.0], "H 118": [-0.1, 0.54, 2.19], "O 130": [-0.24, 0.07, 0.05], "H 131": [-0.3, 0.06, -0.1]}}, "run_times": ["r²SCAN relaxation in VASP (132 atoms): 876 s on 32 vCPUs (Intel Xeon).", "single point in VASP (r²SCAN), 9 runs (129 to 132 atoms): 73 to 407 s each on 32 vCPUs (AMD EPYC, Intel Xeon).", "single points of a free atom or molecule in VASP, in several spin states (r²SCAN), 5 runs (3 atoms): 30 to 86 s each on 16 vCPUs (AMD EPYC, Intel Xeon).", "a leg of a r²SCAN trajectory in VASP, 4 runs (132 atoms): 396 to 4,542 s each on 32 vCPUs (AMD EPYC, Intel Xeon).", "single points in VASP (r²SCAN, r²SCAN+rVV10, PBEsol, RPBE), 2 runs (129 to 132 atoms): 269 to 285 s each on 32 vCPUs (AMD EPYC, Intel Xeon).", "single points of a free atom or molecule in VASP, in several spin states (r²SCAN, r²SCAN+rVV10, PBEsol, RPBE) (3 atoms): 171 s on 16 vCPUs (AMD EPYC).", "r²SCAN single point in VASP, with Bader's charges by critic2 (132 atoms): 178 s on 32 vCPUs (AMD EPYC).", "single points in VASP (r²SCAN, HSE06), 2 runs (129 to 132 atoms): 753 to 794 s each on 32 vCPUs (AMD EPYC, Intel Xeon).", "single points of a free atom or molecule in VASP, in several spin states (r²SCAN, HSE06) (3 atoms): 67 s on 16 vCPUs (AMD EPYC)."]}